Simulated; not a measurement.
{"step": "CCHCHCHC* → CCHCHCC* + H*", "face": "Al₃Sc(111)", "about": "Part of a network of reactions for the thermal atomic layer deposition of Al3Sc on itself. The slab was cut from the crystal at rev-vdW-DF2's lattice (a = 4.094 Å), and is 7.3 Å thick, with its lowest 50% of atoms held and Al and Sc outermost. In rev-vdW-DF2 it had the lowest surface energy of 9 endings of 5 low-index faces that aren't polar, each in its smallest cell, at chemical potentials midway between those of the film's equilibria with its two neighbouring solids. In rev-vdW-DF2's tests of this slab with Cl, CO and an adatom, a finer k-mesh than the energies' moved an energy of adsorption by up to 0.03 eV (2.3%), a wider cell (where the site was the same) by 0.04 eV (2.8%), and more held layers by 0.11 eV (7.6%), where the percentages are of those energies' mean size.", "method": "Plane-wave PAW DFT in our DFT code. rev-vdW-DF2 made the structures and vibrations, from starts that learned potentials proposed, and r²SCAN+rVV10, optB88-vdW and RPBE are single points on those structures. optB88-vdW is close kin to rev-vdW-DF2, so their agreement shows little, and RPBE has no dispersion, so it binds large fragments too weakly. A star marks what is adsorbed. Each fragment is alone in its cell on a clean face, where a film that grows is crowded and rough. Energies are electronic, with no zero-point energy unless they say so. The slab is Al48Sc16, with its lowest 32 atoms held, in a cell of 1.16 nm² by 25 Å, with a dipole correction. Its k-mesh is 2×2 shifted for structures and 3×3 shifted for energies, which are extrapolated from a Gaussian smearing of 0.2 eV. Each energy had a search for lower electronic states. rev-vdW-DF2's also tested for a magnet, and the other methods have spin only where it found one. Wavenumbers are with the slab held still, so by the reduced mass the stretch of a bond to one of its atoms is too low, by up to about half where that atom is much the lighter. Reactants and products are each at their lowest found, and apart, from runs that aren't among those timed here. Atoms count as bonded within 1.22 times the sum of their covalent radii plus 0.1 Å, and hollows of different stacking aren't told apart.", "search": "The learned potential PET-MAD began 18 scans and 40 guesses with the bonds half made, and refined the lowest, which it also tried at 24 other places. Another learned potential climbed from 32 copies of the lowest tops. DFT tried 4 of the lowest paths, and a lower one may exist. Moves between sites and conformers are taken to be faster than the step. One calculator jumped between all these structures, which is the likely cause of any warning on its trajectory's energy.", "known_errors": ["Against 15 barriers of small molecules on Ru, Rh, Ir and NiAl, derived from measurements (three are those of functionals that match molecular beams, one of them RPBE), the mean absolute error was 0.41 eV (46% of the mean size) in rev-vdW-DF2, 0.50 (55%) in r²SCAN+rVV10, 0.35 (39%) in optB88-vdW and 0.16 (18%) in RPBE. On average rev-vdW-DF2 put the 7 from the gas 0.56 eV (77%) too low, the 5 splittings on the surface 0.29 eV (31%) too low and the 3 recombinations 0.28 eV (22%) too high. In rev-vdW-DF2, 29 differences between them of over 0.2 eV (0.87 on average) were 58% off, and 86% had the right sign. So rev-vdW-DF2 missed our pass mark (0.2 eV and 25%, with differences under 50% off and 85% right in sign). RPBE met it. Trends between faces are barely tested. No measured case had a halogen, a precursor or a large ligand, or was on Mo or a silicide.", "A random 162 steps were searched again on PET-MAD alone, about three times as hard and from another seed. In rev-vdW-DF2 its top was over 0.1 eV lower (about 14% of a typical barrier) in 24, and that much higher in 11. Only 10 of the lower ones were converged saddles that lead to the products, and those were at most 0.5 eV lower.", "As a test of the program alone, VASP made r²SCAN+rVV10 single points on the same structures for 1099 steps of smaller fragments without spin. Its barriers differed from our DFT code's by a mean 0.004 eV (0.6% of their mean size), and by at most 0.03."], "outcome": "The top is a saddle that was converged on DFT's forces, with a negative curvature along its mode. DFT relaxations from its two sides gave the structures before and after it. Those could stop at 0.05 eV/Å, so either may be a shelf and no true minimum.", "top_above_the_reactants_eV": {"rev-vdW-DF2": 1.2, "r²SCAN+rVV10": 1.2, "optB88-vdW": 1.27, "RPBE": 1.37, "range": "0.17 eV, 13% of their mean size (0.07 eV without RPBE)"}, "reaction_energy_eV": {"rev-vdW-DF2": 0.43, "r²SCAN+rVV10": 0.37, "optB88-vdW": 0.42, "RPBE": 0.5, "range": "0.13 eV, 30% of their mean size (0.06 eV without RPBE)", "signs": "agree"}, "rates": {"about": "By transition-state theory, at kT/h over the highest in free energy of the top and the two sides, with no tunnelling, diffusion or count of equivalent paths. Where two fragments meet, a constant is per site, and is to be multiplied by both coverages. The adsorbate's atoms vibrate harmonically on a rigid slab, with imaginary modes and those under 50 cm⁻¹ raised to that, which understates the entropy of what is loosely bound.", "°C": [200, 300, 400], "forward": {"rev-vdW-DF2_zero_point_change_to_the_top_eV": -0.18, "rev-vdW-DF2_prefactor_over_the_top_at_300_°C_per_s": "6.8e+12", "log10_rate_constant_per_s": {"rev-vdW-DF2": [1.9, 3.8, 5.2], "r²SCAN+rVV10": [1.8, 3.8, 5.2], "optB88-vdW": [1.2, 3.3, 4.8], "RPBE": [0.1, 2.4, 4.0], "range": [1.8, 1.4, 1.2], "range_without_RPBE": [0.7, 0.5, 0.4]}}, "backward": {"rev-vdW-DF2_zero_point_change_to_the_top_eV": -0.02, "rev-vdW-DF2_prefactor_over_the_top_at_300_°C_per_s": "3.0e+12", "log10_rate_constant_per_s": {"rev-vdW-DF2": [4.5, 5.9, 6.9], "r²SCAN+rVV10": [3.8, 5.3, 6.4], "optB88-vdW": [3.7, 5.2, 6.3], "RPBE": [3.4, 5.0, 6.2], "range": [1.1, 0.9, 0.7], "range_without_RPBE": [0.8, 0.7, 0.6]}}}, "in_rev-vdW-DF2": {"apart": {"CCHCHCHC*": "C to 2 Al and 1 Sc (×2)", "CCHCHCC*": "C to 2 Al and 1 Sc (×2); C to 1 Al", "H*": "H to 2 Al and 1 Sc"}, "along_the_path": {"before": {"eV_against_the_top_on_the_structures_mesh": -0.08, "parting_C2–H3_Å": 1.2, "bonded": "C to 2 Al and 1 Sc (×2); C to 1 Al and 1 Sc; H to 1 Sc"}, "top": {"eV_against_the_top_on_the_structures_mesh": 0.0, "parting_C2–H3_Å": 1.49, "bonded": "C to 2 Al and 1 Sc (×2); C to 1 Al and 1 Sc; H to 1 Al and 1 Sc"}, "after": {"eV_against_the_top_on_the_structures_mesh": -0.52, "parting_C2–H3_Å": 2.68, "bonded": "C to 2 Al and 1 Sc (×2); C to 1 Al and 1 Sc; H to 2 Al and 1 Sc"}}, "at_the_top": {"bonds_to_the_slab_Å": {"C1–Al(s)": [1.95, 2.23], "C1–Sc(s)": [2.27], "C2–Al(s)": [2.32], "C2–Sc(s)": [2.46], "H3–Al(s)": [1.91], "H3–Sc(s)": [1.93], "C8–Al(s)": [2.03, 2.05], "C8–Sc(s)": [2.17]}, "own_bonds_Å": {"C1–C2": 1.33, "C2–C4": 1.43, "C4–H5": 1.09, "C4–C6": 1.38, "C6–H7": 1.1, "C6–C8": 1.44}, "bader_charge_e": -3.66, "bader_charges_e": {"C1": -1.2, "C2": -0.43, "H3": -0.43, "C4": -0.01, "H5": 0.05, "C6": -0.02, "H7": 0.03, "C8": -1.65}, "work_function_eV": {"clean": 4.43, "with_it": 4.3}, "d_band_centre_of_the_bonded_atoms_when_clean_eV": 1.95, "largest_move_of_a_slab_atom_Å": 0.21, "wavenumbers_cm-1": "719i 138 221 266 286 322 345 378 425 506 539 673 734 815 892 978 1102 1192 1345 1402 1444 1582 2977 3068", "structure_Å": "C1 0.00 0.00 1.27; C2 1.14 0.53 1.70; H3 1.56 1.83 1.13; C4 2.20 0.35 2.66; H5 1.91 -0.07 3.62; C6 3.54 0.55 2.38; H7 4.22 0.33 3.22; C8 4.16 0.91 1.13; Sc(s) 0.10 1.79 -0.13; Al(s) -1.41 -0.73 0.15; Al(s) 1.52 -0.89 -0.09; Al(s) 2.95 1.88 -0.19; Sc(s) 5.76 1.74 -0.08; Al(s) 4.33 -0.80 0.02"}}, "run_times": ["a search for a fragment's poses with the learned potential PET-MAD (72 atoms): 667 s on 16 vCPUs (AMD EPYC).", "a search for a step's saddles with the learned potential PET-MAD (72 atoms): 508 s on 16 vCPUs (AMD EPYC).", "rev-vdW-DF2 search for a saddle and its ends in our DFT code, with the learned potential PET-MAD choosing the steps, 2 runs (72 atoms): 233 to 465 s each on 16 vCPUs (AMD EPYC).", "rev-vdW-DF2 relaxation of a slab in our DFT code (64 atoms): 17 s on 16 vCPUs (AMD EPYC).", "rev-vdW-DF2 single point on a slab in our DFT code, with a search for lower electronic states, 3 runs (64 to 72 atoms): 14 to 243 s each on 16 vCPUs (AMD EPYC).", "r²SCAN+rVV10 single point on a slab in our DFT code, with a search for lower electronic states, 2 runs (64 to 72 atoms): 59 to 117 s each on 16 vCPUs (AMD EPYC).", "optB88-vdW single point on a slab in our DFT code, with a search for lower electronic states, 2 runs (64 to 72 atoms): 23 to 41 s each on 16 vCPUs (AMD EPYC).", "RPBE single point on a slab in our DFT code, with a search for lower electronic states, 2 runs (64 to 72 atoms): 12 to 26 s each on 16 vCPUs (AMD EPYC).", "searches for saddles and their ends with a learned potential, and not DFT (72 atoms): 11 s on one shared H100.", "rev-vdW-DF2 force constants of an adsorbate by finite differences in our DFT code, 2 runs (72 atoms): 340 to 356 s each on 16 vCPUs (AMD EPYC)."]}